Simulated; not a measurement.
{"formula": "Ba2ZnSnTe5", "space_group": "Cmc2_1", "property": "band gap", "method": {"name": "HSE06, without phonons or spin–orbit coupling, but for the values that name the coupling", "program": "dft", "known_error": "In our tests HSE06 closed several narrow gaps, of up to 0.3 eV, and an optical one of 0.75 eV. A zero can also be false where the real crystal has a lower symmetry."}, "notes": ["The calculation keeps the crystal's symmetry, so it could miss a gap that needs orbitals or charges to order, or atoms to pair."], "values": {"band_gap_eV": 0.0, "band_gap_with_spin_orbit_eV": 0.0}, "structure": {"cell": {"a": 4.516, "b": 21.974, "c": 12.6}, "sites": [["Ba", "4a", 0, 0.1146, 0], ["Ba", "4a", 0, 0.1158, 0.4177], ["Zn", "4a", 0, 0.4553, 0.139], ["Sn", "4a", 0, 0.2326, 0.7077], ["Te", "4a", 0, 0.0828, 0.7186], ["Te", "4a", 0, 0.275, 0.047], ["Te", "4a", 0, 0.2756, 0.3679], ["Te", "4a", 0, 0.3642, 0.7087], ["Te", "4a", 0, 0.5, 0.9529]], "relaxed_in": "r²SCAN+rVV10", "starting_structure": "a calculated one from the Alexandria database"}, "ground_state": {"method": "r²SCAN+rVV10", "program": "dft", "energy_above_hull_meV_per_atom": 72, "band_gap_eV": 0.0, "band_gap_with_spin_orbit_eV": 0.0, "magnetic_order": "none"}, "notes_on_the_results": {"notes": ["The valence and conduction bands overlap, by at least 0.46 eV.", "When HSE06 is made self-consistent with spin–orbit coupling, any gap is still under 0.05 eV."]}, "run_times": {"this_property": ["HSE06 single point with band energies (18 atoms, 20 k-points, bands at 11 k-points): 80 s on 32 vCPUs (AMD EPYC).", "HSE06+SOC single point with band energies (18 atoms, 20 k-points, bands at 3 k-points): 14 min on 8 vCPUs (AMD EPYC).", "Together these used 2.6 vCPU-hours."]}}